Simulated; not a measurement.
{"formula": "FePS3", "space_group": "C2/m", "property": "a calculation that gave no result", "of": "the optical frequencies, with the atoms that move in each", "method": {"name": "lattice dynamics at Γ, starting from the crystal as relaxed in revTPSS", "program": "VASP 6.6.1", "in_general": "The harmonic frequencies at the zone centre of the primitive cell are calculated in the ground state's own method and magnetic order, for a metal or an insulator. They leave out the longitudinal shift, anharmonicity and the rest of the zone, so they can't show that a crystal is stable. Against 15 or more crystals' measurements, r²SCAN's and HSE06's highest frequency was typically 2 or 3% off, more if soft. Our DFT code gives the force constants, or VASP the forces on displaced atoms, from which our own scripts take them. The scripts impose the crystal's symmetry and the acoustic sum rule, and find the modes."}, "notes": ["Its times may leave out other runs that it had begun."], "structure": {"cell": {"a": 5.956, "b": 10.056, "c": 8.379, "beta": 103.34}, "sites": [["Fe", "4g", 0, 0.134, 0], ["P", "4i", 0.4419, 0, 0.8666], ["S", "4i", 0.2511, 0, 0.2064], ["S", "8j", 0.2429, 0.3295, 0.1862]], "relaxed_in": "revTPSS", "starting_structure": "a measured one from the Crystallography Open Database"}, "notes_on_the_results": {"notes": ["It was stopped before it finished."]}, "run_times": {"this_calculation": ["VASP, revTPSS forces in one displaced cell for Γ phonons, 13 runs (20 atoms, 60 k-points, spin-polarised): 26 min to 3.5 h each on 16 vCPUs, summing to 12 h.", "VASP, revTPSS forces in one displaced cell for Γ phonons, unfinished (20 atoms, 60 k-points, spin-polarised): 4.0 h on 16 vCPUs (AMD EPYC).", "Together these used 254 vCPU-hours."]}}